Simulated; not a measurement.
{"formula": "FeZnAl2", "space_group": "P4/mmm", "property": "Bader charges", "method": {"name": "r²SCAN, with Bader's analysis of the density", "program": "our DFT code", "known_error": "In our tests on over 100 crystals, our DFT code's and VASP's mean charges of an element differed by 0.01 e in the median, and by about 0.3 e at most, in perchlorates, where our DFT code's match a calculation with all the electrons."}, "notes": ["A Bader charge is not an oxidation state: in a salt it's usually smaller, and in an alloy it also counts how the atoms share the space.", "Our own script averages the atoms' charges, and gives any maximum of the density on a bond between two like atoms of a non-metal or metalloid to those atoms.", "Electrons between the atoms, as in an electride, count as an atom's unless the density has a maximum there.", "The remaining notes are on the crystal's structure and ground state.", "r²SCAN puts the magnetic metals Cr, Fe and Co too low in energy beside many of their compounds, so one that has been made can seem unstable, most of all where that element is among its competing phases.", "r²SCAN can give a metal moments that are too large, or that the real one lacks, and can choose the wrong order."], "structure": {"cell": {"a": 2.999, "c": 5.867}, "sites": [["Fe", "1a", 0, 0, 0], ["Zn", "1b", 0, 0, 0.5], ["Al", "2h", 0.5, 0.5, 0.2256]], "relaxed_in": "r²SCAN", "starting_structure": "a calculated one from the Alexandria database"}, "values": {"mean_charges_e": {"Fe": -2.08, "Zn": -0.84, "Al": 1.46}, "mean_basin_volumes_Å3": {"Fe": 19.6, "Zn": 17.2, "Al": 8.0}}, "ground_state": {"method": "r²SCAN", "program": "our DFT code", "energy_above_hull_meV_per_atom": 72, "magnetic_order": "antiferromagnetic"}, "run_times": {"this_property": ["Our DFT code, r²SCAN single point with Bader charges (8 atoms, 810 k-points, spin-polarised): 87 s on 4 vCPUs (Intel Xeon)."]}}